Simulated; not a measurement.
{"fragment": "CH2C(O)CHC(CH2)O", "formula": "C5H5O2", "face": "Ni(111)", "about": "Part of a network of reactions for the thermal atomic layer deposition of Ni on itself. The slab was cut from the crystal at rev-vdW-DF2's lattice (a = 3.497 Å), and is 6.1 Å thick, with its lowest 50% of atoms held. It's a magnet in rev-vdW-DF2, with up to 0.7 μB on an atom, and the learned potentials that proposed its structures take no spin. In rev-vdW-DF2's tests of this slab with Cl, CO and an adatom, a finer k-mesh than the energies' moved an energy of adsorption by up to 0.01 eV (0.8%), a wider cell (where the site was the same) by 0.007 eV (0.4%), and more held layers by 0.01 eV (0.6%), where the percentages are of those energies' mean size. r²SCAN+rVV10 makes the clean slab a stronger magnet than rev-vdW-DF2 does (0.81 μB an atom against 0.65), and can stand apart on it: counted from CH₄ and H₂, it puts a C atom 0.48 eV higher, against at most 0.13 on the pure metals without spin.", "method": "Plane-wave PAW DFT. rev-vdW-DF2 made the structures and vibrations, from starts that learned potentials proposed, and r²SCAN+rVV10, optB88-vdW and RPBE are single points on those structures. optB88-vdW is close kin to rev-vdW-DF2, so their agreement shows little, and RPBE has no dispersion, so it binds large fragments too weakly. A star marks what is adsorbed. Each fragment is alone in its cell on a clean face, where a film that grows is crowded and rough. Energies are electronic, with no zero-point energy unless they say so. The slab is Ni64, with its lowest 32 atoms held, in a cell of 0.85 nm² by 22.5 Å, with a dipole correction. Its k-mesh is 2×2 shifted for structures and 3×3 shifted for energies, which are extrapolated from a Gaussian smearing of 0.2 eV. Each energy had a search for lower electronic states. rev-vdW-DF2's also tested for a magnet, and the other methods have spin only where it found one. Free molecules and solids were relaxed in rev-vdW-DF2 too, in cells and meshes of their own, and each method has one cutoff for them and the slab. Atoms count as bonded within 1.22 times the sum of their covalent radii plus 0.1 Å, and hollows of different stacking aren't told apart. Wavenumbers are with the slab held still, so by the reduced mass the stretch of a bond to one of its atoms is too low, by up to about half where that atom is much the lighter.", "search": "The learned potential PET-MAD relaxed 112 starts, which were made by docking it at random sites. It then tried 96 changes to the lowest. Another learned potential relaxed 144 more starts. DFT relaxed 5 of the proposed structures.", "known_errors": ["Against 9 binding energies of H, O and small molecules on Ru, Rh and Ir, derived from measurements, the mean absolute error was 0.33 eV (29% of the mean size) in rev-vdW-DF2, 0.49 (43%) in r²SCAN+rVV10, 0.33 (29%) in optB88-vdW and 0.29 (25%) in RPBE. In rev-vdW-DF2, all of them were too strong. RPBE's error is mostly that of NH₃ and two alkanes, which it binds too weakly or not at all. In rev-vdW-DF2, 7 differences between them of over 0.2 eV (0.61 on average) were 25% off, and 100% had the right sign. So rev-vdW-DF2 missed our pass mark (0.2 eV and 25%, with differences under 50% off and 85% right in sign). Trends between faces are barely tested. No measured case had a halogen, a precursor or a large ligand, or was on Mo or a compound.", "A random 75 early fragments were searched again, about three times as hard and from another seed. In rev-vdW-DF2 that found a state over 0.1 eV lower (3% of a mean formation energy) in 6 of them, by at most 0.8 eV. The larger ones among them had had about 50 to 65 starts on PET-MAD, where later ones have 112."], "first_starts_that_became_something_else_on_PET-MAD": {"CH2CCHC(CH2)O* + O*": 2, "cyclo[C(O)CH2CH2C(O)CH]*": 2, "cyclo[C(O)CH(C(CH2)(O))CH2]*": 1, "cyclo[C(CH2)CHC(O)CH2O]*": 1, "others": 1}, "formation_energy_eV": {"reaction": "5 CH4(g) + 2 H2O(g) → CH2C(O)CHC(CH2)O* + 9.5 H2(g)", "rev-vdW-DF2": 5.24, "r²SCAN+rVV10": 5.44, "optB88-vdW": 5.16, "RPBE": 7.97, "range": "2.81 eV, 47% of their mean size (0.28 eV without RPBE)", "signs": "agree"}, "in_rev-vdW-DF2": {"bonded": "C to 1 Ni (×5); O to 2 Ni; O to 1 Ni", "bonds_to_the_slab_Å": {"C1–Ni(s)": [2.01], "C4–Ni(s)": [2.06], "O5–Ni(s)": [2.01, 2.08], "C6–Ni(s)": [2.06], "C8–Ni(s)": [2.09], "C9–Ni(s)": [2.06], "O12–Ni(s)": [1.94]}, "own_bonds_Å": {"C1–C4": 1.46, "C4–O5": 1.36, "C4–C6": 1.45, "C6–C8": 1.47, "C8–C9": 1.44, "C8–O12": 1.32}, "bader_charge_e": -1.15, "bader_charges_e": {"C1": -0.14, "C4": 0.49, "O5": -1.03, "C6": -0.14, "C8": 0.62, "C9": -0.16, "O12": -1.06}, "work_function_eV": {"clean": 5.33, "with_it": 4.8}, "d_band_centre_of_the_bonded_atoms_when_clean_eV": -1.46, "moment_of_the_cell_μB": {"clean": 41.45, "with_it": 40.82}, "largest_move_of_a_slab_atom_Å": 0.14, "wavenumbers_cm-1": "92 118 127 236 295 301 317 339 376 383 396 508 573 606 626 679 719 793 838 881 914 924 960 987 1122 1209 1268 1292 1361 1385 1409 2983 2987 3005 3081 3086", "poses_and_their_eV_above_it_on_the_structures_mesh": [["C to 1 Ni (×5); O to 2 Ni; O to 1 Ni", 0.0], ["C to 2 Ni; C to 1 Ni (×4); O to 2 Ni (×2)", 0.01], ["C to 1 Ni (×4); O to 1 Ni; O to 2 Ni", 0.03], ["C to 1 Ni (×5); O to 1 Ni (×2)", 0.03]], "structure_Å": "C1 0.00 0.00 2.04; H2 0.46 -0.91 2.44; H3 -0.94 0.28 2.52; C4 0.96 1.08 1.86; O5 2.26 0.73 1.67; C6 0.67 2.50 1.90; H7 1.51 3.14 2.19; C8 -0.67 3.10 1.98; C9 -0.78 4.53 2.08; H10 -1.75 4.92 2.39; H11 0.08 5.09 2.46; O12 -1.76 2.35 1.92; Ni(s) -0.52 -0.37 0.13; Ni(s) 0.67 1.83 -0.04; Ni(s) 3.19 1.75 0.12; Ni(s) 2.01 -0.41 0.04; Ni(s) -0.54 4.00 0.10; Ni(s) -1.85 1.78 0.07"}, "run_times": ["a search for a fragment's poses with the learned potential PET-MAD (76 atoms): 631 s on 16 vCPUs (AMD EPYC).", "relaxations with a learned potential, and not DFT (76 atoms): 28 s on one shared H100.", "rev-vdW-DF2 relaxation of a slab, 6 runs (64 to 76 atoms): 78 to 192 s each on 16 vCPUs (AMD EPYC).", "rev-vdW-DF2 single point on a slab, with a search for lower electronic states, 4 runs (64 to 76 atoms): 138 to 324 s each on 16 vCPUs (AMD EPYC, Intel Xeon).", "r²SCAN+rVV10 single point on a slab, with a search for lower electronic states, 2 runs (64 to 76 atoms): 550 to 1,365 s each on 16 vCPUs (Intel Xeon).", "optB88-vdW single point on a slab, with a search for lower electronic states, 2 runs (64 to 76 atoms): 158 to 182 s each on 16 vCPUs (AMD EPYC).", "RPBE single point on a slab, with a search for lower electronic states, 2 runs (64 to 76 atoms): 253 to 316 s each on 16 vCPUs (Intel Xeon).", "rev-vdW-DF2 force constants of an adsorbate by finite differences in the DFT code, 2 runs (76 atoms): 712 to 874 s each on 16 vCPUs (AMD EPYC, Intel Xeon)."]}